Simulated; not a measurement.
{"formula": "La2MgIr4Sb3", "space_group": "P-4m2", "property": "Mössbauer parameters", "of": {"nucleus": "193Ir"}, "method": {"name": "r²SCAN", "program": "dft", "known_error": "These runs use's own PAW data, which differ from the ground state's."}, "notes": ["Spin–orbit coupling is left out, which can move the gradients at and beside Ir and Sb. In our tests it moved some heavy elements' by next to nothing, and Bi's in Bi₂Se₃ by over half.", "The line was fitted to shifts from −2.26 to +0.26 mm/s, so one outside that range may be further off."], "values": {"sites": {"Ir1": {"isomer_shift_mm_per_s": -1.21, "quadrupole_splitting_mm_per_s": -1.86, "Vzz_1e21_V_per_m2": -12.1, "asymmetry": 0, "Vzz_axis": "along c"}, "Ir2": {"isomer_shift_mm_per_s": -1.19, "quadrupole_splitting_mm_per_s": -1.56, "Vzz_1e21_V_per_m2": -10.1, "asymmetry": 0, "Vzz_axis": "along c"}, "Ir3": {"isomer_shift_mm_per_s": 0.28, "quadrupole_splitting_mm_per_s": 4.49, "Vzz_1e21_V_per_m2": 28.4, "asymmetry": 0.4, "Vzz_axis": "at right angles to c"}}, "mean_isomer_shift_mm_per_s": -0.46}, "structure": {"cell": {"a": 4.346, "c": 11.242}, "sites": [["La", "2g", 0, 0.5, 0.246], ["Mg", "1a", 0, 0, 0], ["Ir", "1c", 0.5, 0.5, 0.5], ["Ir", "1d", 0, 0, 0.5], ["Ir", "2g", 0, 0.5, 0.8616], ["Sb", "1b", 0.5, 0.5, 0], ["Sb", "2g", 0, 0.5, 0.6334]], "relaxed_in": "r²SCAN", "starting_structure": "a calculated one from the Alexandria database"}, "ground_state": {"method": "r²SCAN", "program": "dft", "energy_above_hull_meV_per_atom": 39, "magnetic_order": "none"}, "notes_on_the_results": {"notes": ["The parameters are for atoms at rest. Velocities are for the γ ray of 73 keV. The splitting has the sign of eQVzz, for the ground level's tabulated quadrupole moment Q of +751 mb (Stone, IAEA, INDC(NDS)-0833, 2021). A site's number counts its element's sites in the structure's order.", "By Löwdin's projections in the DFT code, Ir1's d orbitals hold 8.20 electrons, and dxy + dx²−y² − (dxz + dyz)/2 − dz² is −0.18, with z along the axis of Vzz; Ir2's d orbitals hold 8.18 electrons, and dxy + dx²−y² − (dxz + dyz)/2 − dz² is −0.11, with z along the axis of Vzz; Ir3's d orbitals hold 8.40 electrons, and dxy + dx²−y² − (dxz + dyz)/2 − dz² is −0.10, with z along the axis of Vzz. These counts move charge from anions to cations, so they compare only between sites with like neighbours, and to about 0.03 electron. A positive imbalance makes Vzz more positive, but uneven p orbitals, which aren't counted, often outweigh it.", "The isomer shift is against Ir metal, from the density at the nucleus by a straight line that is fitted to the measured shifts of 7 sites. So few sites make the known error itself unsure, and five of them are complex ions, which we calculated in salts of our own choice."]}, "run_times": {"this_property": ["r²SCAN single point with electric field gradients (10 atoms, 1,960 k-points): 3.5 min on 4 vCPUs (Intel Xeon).", "r²SCAN single point with electric field gradients on a coarser k-mesh as a check (10 atoms, 864 k-points): 76 s on 4 vCPUs (Intel Xeon).", "r²SCAN single point (10 atoms, 384 k-points): 38 s on 4 vCPUs (AMD EPYC).", "Together these used 22 vCPU-minutes."]}}